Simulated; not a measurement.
{"formula": "HoCrO3", "space_group": "Pnma", "property": "refractive index and optical absorption", "method": {"name": "r²SCAN+U by independent particles, moved to HSE06's gap, without excitons, local fields, phonons or spin–orbit coupling", "program": "our DFT code", "known_error": "We have no test on magnets or with 4f electrons held in the core, and in our tests on 54 other crystals with direct gaps over 1.2 eV, it missed the refractive index measured below the gap by 3% on average."}, "notes": ["In a magnet one shift for all transitions is crude, and those within an ion's own shell, which colour many such crystals, are missing. The 4f electrons of Ho are held in the core, so every transition from or to them is missing, and the real crystal can absorb light below these onsets.", "The onsets share the error of HSE06's gap. In our tests on 44 magnetic insulators of 3d metals, HSE06 missed the measured gap, mostly an edge of absorption, by 0.7 eV on average, and was usually too wide.", "Coordinates of k are in the reciprocal axes of the conventional cell.", "The remaining notes are on the crystal's structure and ground state.", "Ho is calculated as trivalent, with its 4f electrons held in the core, so their moment and levels are left out. Its PAW file is pslibrary's, regenerated with an added f projector that was set by agreement with VASP.", "In our tests on oxides, the gap in r²SCAN with a U missed measured ones by 0.5 eV on average, and was about as often too wide as too narrow.", "r²SCAN+U can choose the wrong magnetic order, or give one to a crystal that really has none."], "caution": "The crystal's structure or ground state is in some doubt; see the notes after the results.", "structure": {"cell": {"a": 5.524, "b": 7.515, "c": 5.211}, "sites": [["Ho", "4c", 0.0696, 0.25, 0.4807], ["Cr", "4a", 0, 0, 0], ["O", "4c", 0.462, 0.25, 0.6103], ["O", "8d", 0.1972, 0.556, 0.692]], "relaxed_in": "r²SCAN+U (U = 1 eV on Cr)", "starting_structure": "a calculated one from the Materials Project"}, "values": {"refractive_index_at_long_wavelengths": 2.09, "electronic_permittivity": 4.39, "refractive_index_at_589_nm": 2.14, "refractive_index_at_589_nm_by_polarisation": {"along a": 2.15, "along b": 2.11, "along c": 2.14}, "birefringence_at_long_wavelengths": 0.037, "birefringence_at_589_nm": 0.04, "abbe_number": 38, "onset_of_direct_absorption_at_1_per_μm_eV": 4.67, "onset_above_band_gap_eV": 0.24, "onset_of_direct_absorption_at_10_per_μm_eV": 5.28, "direct_absorption_at_589_nm_per_μm": 0, "efficiency_of_an_ideal_solar_cell_0.5_μm_thick_by_direct_absorption_percent": 0.0}, "measured": ["The measured optical gap is 3.29 eV, from a Tauc plot for direct transitions, at an unstated temperature, by diffuse reflectance, on a powder, taken here to be of the form with space group Pnma (Shi et al., Physical Review B, 2022). The calculation holds the 4f electrons of Ho in the core, and so leaves out their levels, which may set a measured gap.", "A measured optical gap includes the effect of vibrations, which usually narrow it, by as much as 1 eV in the widest gaps. The exciton's binding lowers it too, and only some calculations include that. It can lie above a calculated one where the gap is indirect or forbidden, or where it is read from a Tauc plot, which depends on the kind of transition that is assumed."], "ground_state": {"method": "r²SCAN+U", "program": "our DFT code", "energy_above_hull_meV_per_atom": 0, "magnetic_order_without_4f_moments": "antiferromagnetic"}, "notes_on_the_results": {"notes": ["Every transition is moved up by 1.45 eV, which makes the least direct gap 4.51 eV, as in HSE06. The band gap in HSE06 is 4.43 eV, and without phonons nothing is absorbed between the two.", "The transition across r²SCAN+U's least direct gap, at the zone-boundary point k = (0.5, 0, 0.5), is forbidden or nearly so: its Kane energy 2|p|²/m is under 0.01 eV. The first transition at that point whose mean Kane energy is 1 eV or more lies 1.69 eV higher.", "Some polarisation reaches 1 per μm at 4.63 eV, and at 4.75 eV all of them do, a spread of 0.12 eV. By axis, it is first reached at 4.67 eV along a, 4.63 eV along b and 4.75 eV along c.", "Up to 12 eV, the mean ε₂, smoothed, has peaks of 0.95 at 5.3 eV, 3.3 at 6.3 eV, 5.5 at 7.8 eV and 5.6 at 10.1 eV.", "The remaining notes are on the crystal's structure and ground state.", "Learned potentials relaxed some other structures of this formula and put them higher, and DFT didn't calculate them, so one may still be lower."]}, "run_times": {"this_property": ["Our DFT code, HSE06 single point with band energies (20 atoms, 24 k-points, bands at 6 k-points, spin-polarised): 4.8 min on 16 vCPUs (AMD EPYC).", "Our DFT code, r²SCAN+U single point with independent-particle optics, 2 runs (20 atoms, 200 k-points, spin-polarised): 48 s (1 k-point for the optics, 70 empty bands) and 17 min (92 empty bands) on 16 vCPUs (AMD EPYC).", "Together these used 6.1 vCPU-hours."]}}